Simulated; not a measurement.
{"formula": "CaBi6V4O20", "space_group": "P-1", "property": "point defect", "of": {"defect": "Bi vacancy", "site": ["Bi", "2i", 0.3491, 0.1334, 0.5214]}, "method": {"name": "HSE06 supercell at one k-point, with the atoms held where r²SCAN left them after a search in PBEsol, and corrected for its size", "program": "VASP 6.6.1, with our DFT code for the band gap and the permittivities, and pydefect 0.10.1 for the correction"}, "notes": ["At a charge of −1 or above, the vacancy's holes can bond the anions around it in many ways. So further starting structures brought those anions together, or moved one towards the empty site. The most promising new structures, if any, were also relaxed in r²SCAN, and count where it finds them clearly lower. A still lower one isn't ruled out.", "Only the nearest neighbours are listed, so longer bonds may be left out.", "In such a compound of Bi and V, HSE06's gap may be too wide as well as too narrow, and the levels' depths err with it.", "The remaining notes are on the crystal's structure and ground state.", "With spin–orbit coupling a gap in r²SCAN is usually too narrow, so it needn't be nearer the real one than the gap without."], "caution": "Some of these results are doubtful; see the notes after them.", "values": {"host_band_gap_eV": 3.98, "stable_charges": null, "transition_levels": [{"charges": "+2/-3", "above_valence_band_eV": null, "below_conduction_band_eV": null}]}, "structure": {"cell": {"a": 7.069, "b": 7.882, "c": 9.441, "alpha": 106.35, "beta": 94.35, "gamma": 112.91}, "sites": [["Ca", "1a", 0, 0, 0], ["Bi", "2i", 0.1975, 0.7113, 0.6714], ["Bi", "2i", 0.3491, 0.1334, 0.5214], ["Bi", "2i", 0.4205, 0.7896, 0.0699], ["V", "2i", 0.0553, 0.2704, 0.7635], ["V", "2i", 0.3363, 0.3845, 0.2543], ["O", "2i", 0.0611, 0.8052, 0.4214], ["O", "2i", 0.0961, 0.2243, 0.2652], ["O", "2i", 0.1181, 0.8355, 0.1341], ["O", "2i", 0.1653, 0.5232, 0.8351], ["O", "2i", 0.2462, 0.1882, 0.7595], ["O", "2i", 0.3366, 0.9094, 0.8939], ["O", "2i", 0.3449, 0.2925, 0.0697], ["O", "2i", 0.3565, 0.6188, 0.3082], ["O", "2i", 0.4488, 0.9651, 0.6286], ["O", "2i", 0.4675, 0.6226, 0.6332]], "relaxed_in": "r²SCAN", "starting_structure": "a calculated one from the Materials Cloud three-dimensional crystals database, as copied in the data set Massive Atomic Diversity"}, "ground_state": {"method": "r²SCAN", "program": "our DFT code", "energy_above_hull_meV_per_atom": 0, "magnetic_order": "none"}, "notes_on_the_results": {"notes": ["Charges from +3 to −3 were calculated, in a supercell of 93 atoms whose images lie 10.5 Å apart. There, at one mean-value k-point, away from Γ, VASP relaxed 55 defect structures with PBEsol, and then, with r²SCAN, the best at each charge that the defect held. A relaxation stops, often at its first step in the second functional, once it is predicted to gain under 4 meV more in the first or 8 meV in the second, and that gain is counted. One that runs out of steps may have up to 50 meV left. The size correction (after Kumagai and Oba) uses a static permittivity of 23 to 79 by axis. Of three sites it is on the one that is lowest at a charge of −3, by 0.32 and 1.04 eV in PBEsol. Its other charges were started only there, and on another site its levels may differ.", "VASP then ran HSE06 on six of the defect's structures and on the perfect cell, with the atoms held. Those are the states that were stable in r²SCAN or might become so, and the hybrid hasn't tested any other charge. The valence-band top is the perfect cell's highest level, moved by r²SCAN's step from its k-point to the true top, and the gap of 4.0 eV is HSE06's by our DFT code. These values leave out spin–orbit coupling, which narrows the ground state's gap by 0.16 eV.", "The study in r²SCAN has these doubts. The closed shell at a charge of +1 came out unstable beside a stable open one, from whose structure it wasn't started. So a lower form or spin of it may have been missed, and its energy and levels aren't settled. With the Fermi level at the valence-band top, V on Bi's site and a distant vacancy of V together cost 2.6 eV less, so there this vacancy may turn into such a pair. The hybrid ran only on its structures, so a level beside a charge of +1 isn't settled here either.", "As the Fermi level rises through the gap, the defect's charge seems to go from +2 to −3. (+2/−3) isn't settled, and came out 1.21 eV above the valence-band top and 2.77 eV below the conduction-band bottom. It takes more than one electron at once (negative U), and there the charge +1 lies 0.19 eV higher, 0 lies 0.57 eV higher, −1 lies 0.59 eV higher and −2 lies 0.70 eV higher.", "Counting from the valence-band top, the study from r²SCAN's energies, in the same gap, has (+2/−3) at 1.10 eV. Not all of that study's levels are settled.", "At a charge of −3, its 5 nearest O (at first 2.16 to 2.44 Å away) move about 0.25 Å outwards. At a charge of +2, with one unpaired electron and 93% of the atoms' spin on three O, one O atom nearby moves 2.4 Å, into the empty site, and then has 2 O at 1.37 Å, while one other O atom moves 1.7 Å towards the site.", "At a charge of +2, HSE06 leaves a force of 2.1 eV/Å, net of any in the perfect cell, on an atom, so that state might gain up to some tenths of an eV by relaxing.", "The remaining notes are on the crystal's structure and ground state.", "The ground state's band edges weren't searched for again with spin–orbit coupling, so its gap with that may be too wide.", "Without spin–orbit coupling, a wide gap in r²SCAN of an oxide of Bi is typically within about 10% of the measured edge of absorption."], "on_the_method": {"known_error": "This sort of defect wasn't checked systematically, but donors' levels deeper than 0.1 eV were 0.3 eV from measured ones on average, and anion vacancies' 0.5 eV."}}, "run_times": {"this_property": ["Our DFT code, r²SCAN single point (31 atoms, 24 k-points): 11 s on 16 vCPUs (AMD EPYC).", "Our DFT code, HSE06 single point with band energies (31 atoms, 18 k-points, bands at 4 k-points): 3.7 min on 16 vCPUs (AMD EPYC).", "Our DFT code, r²SCAN single point with band energies (31 atoms, 48 k-points, bands at 4 k-points): 14 s on 16 vCPUs (AMD EPYC).", "Our DFT code, r²SCAN DFPT Γ-point phonons, permittivity and Born charges with their ground state (31 atoms, 24 k-points, further k-points of its own for the field's response): 2.0 min on 16 vCPUs (AMD EPYC).", "Our DFT code, r²SCAN DFPT Γ-point phonons with their ground state (31 atoms, 100 k-points): 6.3 min on 16 vCPUs (AMD EPYC).", "pydefect, finite-size charge corrections, 76 runs: 2 to 6 s each on 4 vCPUs, summing to 3.3 min.", "Its runs, timed or not, include those on the perfect crystal, and the semilocal search for the defect's structures."]}}